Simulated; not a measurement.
{"formula": "NaPtIO6", "space_group": "P-31c", "property": "electric field gradients and quadrupole couplings", "method": {"name": "r²SCAN", "program": "dft", "known_error": "In our tests on 74 crystals, 83 quadrupole couplings of various elements lay typically 10% from the measured ones, and within 25% four times in five, though small ones can be far off."}, "notes": ["The gradients are for atoms at rest. Vzz is the tensor's principal value of largest size. A coupling is the size of eQVzz/h, for the isotope's tabulated quadrupole moment Q (Stone, IAEA, INDC(NDS)-0833, 2021).", "Spin–orbit coupling is left out, which can move the gradients at and beside Pt and I. In our tests it moved some heavy elements' by next to nothing, and Bi's in Bi₂Se₃ by over half.", "The remaining notes are on the crystal's structure and ground state.", "In our tests on compounds of Rh, Ir, Pd, Pt or Au with oxygen or a halogen, the gap in r²SCAN was typically 30 to 50% narrower than HSE06's, which may itself be too wide."], "values": {"sites": {"Na": {"Vzz_1e21_V_per_m2": -0.51, "asymmetry": 0.0, "isotope": "23Na", "quadrupole_coupling_size_MHz": 1.29, "highest_NQR_line_MHz": 0.646}, "Pt": {"Vzz_1e21_V_per_m2": null}, "I": {"Vzz_1e21_V_per_m2": 8.5, "asymmetry": 0.0, "Vzz_axis": "along c", "isotope": "127I", "quadrupole_coupling_size_MHz": 141, "highest_NQR_line_MHz": 42.4}, "O": {"Vzz_1e21_V_per_m2": -15.3, "asymmetry": 0.7, "isotope": "17O", "quadrupole_coupling_size_MHz": 9.47, "highest_NQR_line_MHz": 2.63}}}, "structure": {"cell": {"a": 5.169, "c": 10.176}, "sites": [["Na", "2b", 0, 0, 0], ["Pt", "2c", "1/3", "2/3", 0.25], ["I", "2d", "2/3", "1/3", 0.25], ["O", "12i", 0.0144, 0.3718, 0.6459]], "relaxed_in": "r²SCAN", "starting_structure": "a calculated one from the Alexandria database"}, "ground_state": {"method": "r²SCAN", "program": "dft", "energy_above_hull_meV_per_atom": 0, "magnetic_order": "none"}, "notes_on_the_results": {"notes": ["In 10²¹ V/m², Vzz comes out as +1.66 (asymmetry 0.00) at Pt. That isn't given as a value, since it's what is left of large parts that cancel, on which our codes have disagreed.", "By Löwdin's projections, I's p orbital along the axis of Vzz holds 0.81 electrons, and the two across it 0.85 each on average. These counts move charge from anions to cations, so they compare only between sites with like neighbours, and to about 0.03 electron. In our tests an imbalance of under 0.2 electron followed the gradient poorly."]}, "run_times": {"this_property": ["r²SCAN single point with electric field gradients (18 atoms, 196 k-points): 24 s on 4 vCPUs (Intel Xeon).", "r²SCAN single point (18 atoms, 196 k-points): 41 s on 4 vCPUs (Intel Xeon).", "Together these used 4.3 vCPU-minutes."]}}